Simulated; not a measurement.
{"formula": "Ba2DyReO6", "space_group": "Fm-3m", "property": "plasma frequency and Fermi velocity", "method": {"name": "r²SCAN", "program": "Our DFT code and BoltzTraP2 26.3.1", "known_error": "In our tests on 28 metals, its plasma frequencies missed the measured ones by 13% in the median and were mostly too high, most of all in the magnets Fe and FeSn, at 1.7 and 2.6 times the measured."}, "notes": ["BoltzTraP2 interpolated the bands from 512 irreducible k-points. The sums over the Fermi surface are at 300 K, without spin–orbit coupling, averaged over magnetic domains. The plasma frequency is Drude's, unscreened. All electrons are taken to have one mean free path λ, which isn't calculated. Correlations that make electrons heavier are left out.", "These are the figures of the magnetic order that is given, and can change much with that order.", "The remaining notes are on the crystal's structure and ground state.", "Dy is calculated as trivalent, with its 4f electrons held in the core, so their moment and levels are left out. Its PAW file is pslibrary's, regenerated with an added f projector that was set by agreement with VASP.", "Without a U, r²SCAN can turn an insulating oxide or halide with moments into a metal.", "The ground state's values with spin–orbit coupling are our DFT code's without it, plus the changes that VASP finds in r²SCAN, since our DFT code can't add it with our PAW files that hold 4f electrons in the core.", "The magnetic orders were compared without spin–orbit coupling, which is strong on Re, and can change which is lowest.", "r²SCAN can give a metal moments that are too large, or that the real one lacks, and can choose the wrong order."], "caution": "The crystal's structure or ground state is in some doubt; see the notes after the results.", "values": {"plasma_frequency_eV": 1.69, "rms_fermi_velocity_1e5_m_per_s": 2.0, "resistivity_times_mean_free_path_1e-16_ohm_m2": 35.5}, "structure": {"cell": {"a": 8.381}, "sites": [["Ba", "8c", 0.25, 0.25, 0.25], ["Dy", "4a", 0, 0, 0], ["Re", "4b", 0.5, 0.5, 0.5], ["O", "24e", 0.2657, 0, 0]], "relaxed_in": "r²SCAN", "starting_structure": "a calculated one from the Open Quantum Materials Database"}, "ground_state": {"method": "r²SCAN", "program": "our DFT code", "energy_above_hull_meV_per_atom": 0, "magnetic_order_without_4f_moments": "antiferromagnetic"}, "notes_on_the_results": {"notes": ["On their own k-mesh, these sums have 0.40 states per eV and atom at the Fermi level.", "The remaining notes are on the crystal's structure and ground state.", "The Re ions lie on a symmetry axis and, by a rough count from the net moment, may have their d level partly filled. Uniform strains that split it led to no clearly lower state, but no run started from a Jahn–Teller distortion that alternates from ion to ion. So r²SCAN could have missed a gap that needs such a distortion, or an order of the orbitals or charges.", "Spin–orbit coupling takes the ground state's density of states at the Fermi level from 0.41 to 0.29 per eV per atom."]}, "run_times": {"this_property": ["Our DFT code, r²SCAN single point with band energies, 7 runs (20 atoms, 338 k-points, spin-polarised): from 21 s (bands at 35 k-points) to 1.9 min (bands at 320 k-points) on 16 vCPUs (AMD EPYC), summing to 8.2 min.", "BoltzTraP2, band interpolation and Boltzmann transport, 4 runs (20 atoms, 6 bands): from 3 s (35 irreducible k-points) to 5 s (512 irreducible k-points) on 4 vCPUs (Intel Xeon), summing to 14 s.", "Together these used 2.2 vCPU-hours."]}}